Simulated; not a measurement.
{"formula": "Ni2AsS2", "space_group": "P6_3/mmc", "property": "relaxed structure and formation energy", "method": {"name": "r²SCAN+rVV10", "program": "dft", "known_error": "On layered crystals in our tests, it missed measured formation enthalpies by 0.08 eV per atom and volumes by 1.9% on average. Its competing phases and elements may have used any of our builds. Put on one zero, their energies agreed within 0.13 meV per atom in nine of ten, but about one magnetic run in fifty ended in another state."}, "notes": ["A learned potential took the relaxation's first steps, and DFT finished it. No distortion of lower symmetry was looked for, except any that an order of spins or orbitals brings, so the crystal may be unstable against one.", "The hull is built from a list of measured and predicted phases of these elements, in the same method. Most of those were relaxed by a learned potential and then loosely by DFT, which in a few left the potential's cell as it was.", "In our tests the cohesive energies of 22 transition metals missed by 0.4 eV per atom on average, and a compound carries its elements' errors in proportion.", "The states at the Fermi level are averaged over about 0.1 eV.", "Our list of phases has no other structure of this formula, so none was compared."], "structure": {"cell": {"a": 3.5, "c": 14.255}, "sites": [["Ni", "4e", 0, 0, 0.1593], ["As", "2c", "1/3", "2/3", 0.25], ["S", "4f", "1/3", "2/3", 0.5895]], "relaxed_in": "r²SCAN+rVV10", "before_relaxation": {"source": "a calculated one from the Alexandria database", "space_group": "P6_3/mmc", "cell": {"a": 3.556, "c": 14.596}, "sites": [["Ni", "4e", 0, 0, 0.1601], ["As", "2c", "1/3", "2/3", 0.25], ["S", "4f", "1/3", "2/3", 0.595]]}}, "values": {"formation_energy_eV_per_atom": -0.342, "energy_above_hull_meV_per_atom": 108, "cohesive_energy_eV_per_atom": 4.15, "band_gap_eV": 0.0, "states_at_fermi_level_per_eV_per_atom": 0.35, "unenhanced_sommerfeld_coefficient_mJ_per_K2_per_mol_of_atoms": 0.81, "density_g_per_cm3": 5.63, "volume_Å3_per_atom": 15.12, "magnetic_order": "none", "dimensions_of_bonding": 2, "is_polar": false, "nearest_neighbours_Å": {"Ni–S": 2.25, "Ni–As": 2.4}, "neighbours": {"Ni": "3 S at 2.25 Å, 3 As at 2.40 Å and 1 Ni at 2.59 Å [NiS₃As₃ octahedron, angles 82 to 102°]", "As": "6 Ni at 2.40 Å", "S": "3 Ni at 2.25 Å"}, "lowest_mixture_of_other_formulas": [{"formula": "NiAsS", "space_group": "P2_13", "share_of_atoms": 0.6, "formation_energy_eV_per_atom": -0.413, "structure_is_from": "the Materials Project"}, {"formula": "NiS", "space_group": "P6_3/mmc", "share_of_atoms": 0.4, "formation_energy_eV_per_atom": -0.506}], "energy_above_that_mixture_meV_per_atom": 108}, "notes_on_the_results": {"notes": ["Through its 3 As and 3 S, Ni shares a face with 1 Ni, edges with 6 Ni, and corners with 6 Ni (Ni–As–Ni 130°).", "The strongest bonds, judged by their lengths, form layers, and the shortest contact between those is S–S at 3.25 Å.", "The formation energy is relative to ferromagnetic fcc Ni, grey As and orthorhombic S₈.", "No lower state came from starting with parallel spins."]}, "run_times": {"relaxation_and_ground_state": ["The learned potential PET-OMat, first guess at the structure, which DFT may not use (10 atoms): 10 s on 4 vCPUs (AMD EPYC).", "r²SCAN+rVV10 single point, 4 runs (10 atoms): from 6 s (300 k-points, light settings) to 15 s (300 k-points, spin-polarised, light settings) on 4 vCPUs (AMD EPYC), summing to 49 s.", "r²SCAN+rVV10 relaxation, 2 runs (10 atoms): 11 s (363 k-points, 7 steps) and 12 s (784 k-points, 4 steps) on 16 vCPUs (AMD EPYC).", "r²SCAN+rVV10 single point with band energies (10 atoms, 363 k-points, bands at 144 k-points): 8 s on 16 vCPUs (AMD EPYC).", "Together these used 12 vCPU-minutes."]}}